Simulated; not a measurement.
{"formula": "UAl3", "space_group": "Pm-3m", "property": "magnetic ground state among collinear orders", "method": {"name": "r²SCAN", "program": "dft", "known_error": "On compounds of Ce, Yb and the actinides in our tests, it told rightly whether a magnet has a net moment or is an antiferromagnet in 29 of 41, and gave moments to 30 of 43 that have no magnetic order."}, "notes": ["The moments are spins alone, and a site's is that within a sphere whose radius is about 0.4 of its atom's shortest bond.", "The values with spin–orbit coupling rest on a further run, with no atom moved and the spins started along c. All the others leave it out.", "A partly filled 5f shell has several states in r²SCAN, and a calculation can end in one that is up to 0.1 eV per atom above the lowest, with another gap and another ranking of the magnetic orders. In our tests, r²SCAN's volumes for metals with moments on uranium ran from 4% too small to 7% too large.", "The moments on uranium are the spins alone, without the orbital moment, which opposes the spin and is usually as large or larger. The real moments on uranium, and their order, may be quite different, and in many such metals they vanish.", "The fillings of the 5f orbitals in these states weren't compared, so some of the difference between them may not be a coupling of the spins.", "DFT can miss strong correlation in the 5f bands of uranium, so the real states at the Fermi level may be quite different.", "r²SCAN can give a metal moments that are too large, or that the real one lacks, and can choose the wrong order."], "caution": "Some of these results are doubtful; see the notes after them.", "values": {"magnetic_order": "antiferromagnetic", "kind_of_order_is_decided_in_this_method": true, "net_moment_μB_per_formula_unit": 0.0, "site_moments_μB": {"U": [2.31, -2.31]}, "with_spin_orbit": {"sizes_of_spin_moments_μB": {"U": 2.17}}, "without_it_on_the_same_k_points": {"sizes_of_spin_moments_μB": {"U": 2.32}}, "list_of_orders": [{"order": "the ground state's order (spins opposed in all of the U–U pairs at 4.29 Å)", "energy_meV_per_magnetic_atom": -153}, {"order": "spins opposed in 2/3 of the U–U pairs at 4.29 Å", "energy_meV_per_magnetic_atom": -100}, {"order": "spins opposed in 1/3 of the U–U pairs at 4.29 Å", "energy_meV_per_magnetic_atom": -49}, {"order": "parallel spins", "energy_meV_per_magnetic_atom": 0}]}, "structure": {"cell": {"a": 4.288}, "sites": [["U", "1a", 0, 0, 0], ["Al", "3c", 0, 0.5, 0.5]], "relaxed_in": "r²SCAN", "starting_structure": "a calculated one from the Materials Project"}, "measured": ["Measurements find no magnetic order (quoted by Kolomiets et al., arXiv:1502.04948, 2015)."], "ground_state": {"method": "r²SCAN", "program": "dft", "energy_above_hull_meV_per_atom": 0}, "notes_on_the_results": {"notes": ["By their coarse meshes of k-points, the list's energies can be several meV off.", "Spins are opposed in all of the U–U pairs at 4.29 Å and in none at 6.06 Å. The spins form alternating (111) layers, 2.5 Å apart.", "This is the lowest state found from five collinear starts. The list's distances and energies, per U, are from rougher runs with fewer k-points, on the structure relaxed from parallel spins. With the full k-points, and relaxed only where that promised a gain, this state lies 150 meV per U below parallel spins. Relaxing this order promised next to no gain, so its structure is the one to which the parallel start relaxed. The list leaves out the state without moments, which lies at +733."]}}